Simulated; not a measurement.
{"formula": "NaMn3Br8", "space_group": "C2/m", "property": "magnetic ordering temperature, exchange couplings and magnons", "method": {"name": "r²SCAN linear response, with a classical Monte Carlo", "program": "The DFT code and UppASD 6.0.2"}, "notes": ["The spins are turned slightly, with all the electrons free to relax, and the energy is mapped on E = −Σ J e·e over pairs of unit vectors, so a positive J favours parallel spins.", "The response leaves out the U with which the crystal was relaxed.", "The Curie–Weiss temperature is much rougher than an ordering temperature, and can have the wrong sign where couplings compete.", "A coupling's neighbours are the number of such pairs that an atom of its first site has, on average.", "An element's sites are numbered as they come in the structure.", "The remaining notes are on the crystal's structure and ground state.", "r²SCAN+U+rVV10 can choose the wrong magnetic order, or give one to a crystal that really has none."], "caution": "Some of these results are doubtful; see the notes after them.", "values": {"curie_temperature_K": 64, "mean_field_temperature_K": 93, "curie_weiss_temperature_K": 73, "model_keeps_the_order": true, "magnon_bandwidth_meV": 22, "spin_wave_stiffness_meV_Å2": 56, "exchange_stiffness_pJ_per_m": 0.97, "mean_spins_with_what_they_induce_μB": {"Mn1": 4.37, "Mn2": 4.81}, "chief_couplings": [{"pair": "Mn2–Mn2", "distance_Å": 3.87, "neighbours": 2, "J_meV": -0.2}, {"pair": "Mn2–Mn2", "distance_Å": 7.45, "neighbours": 2, "J_meV": 1.8}, {"pair": "Mn2–Mn2", "distance_Å": 7.73, "neighbours": 2, "J_meV": 2.6}, {"pair": "Mn2–Mn2", "distance_Å": 7.73, "neighbours": 2, "J_meV": 0.7}, {"pair": "Mn2–Mn2", "distance_Å": 7.73, "neighbours": 2, "J_meV": -0.3}, {"pair": "Mn2–Mn2", "distance_Å": 7.82, "neighbours": 2, "J_meV": -0.5}, {"pair": "Mn2–Mn2", "distance_Å": 7.82, "neighbours": 2, "J_meV": 0.3}, {"pair": "Mn1–Mn2", "distance_Å": 3.91, "neighbours": 4, "J_meV": 1.0}, {"pair": "Mn1–Mn1", "distance_Å": 7.45, "neighbours": 2, "J_meV": 8.3}, {"pair": "Mn1–Mn1", "distance_Å": 7.73, "neighbours": 2, "J_meV": 1.8}, {"pair": "Mn1–Mn1", "distance_Å": 7.73, "neighbours": 4, "J_meV": 0.1}]}, "structure": {"cell": {"a": 13.6, "b": 7.735, "c": 7.449, "beta": 124.29}, "sites": [["Na", "2a", 0, 0, 0], ["Mn", "2b", 0, 0.5, 0], ["Mn", "4e", 0.25, 0.25, 0], ["Br", "4i", 0.2519, 0, 0.2417], ["Br", "4i", 0.249, 0, 0.7463], ["Br", "8j", 0.0072, 0.2724, 0.758]], "relaxed_in": "r²SCAN+U+rVV10 (U = 1.7 eV on Mn)", "starting_structure": "a calculated one from the Alexandria database"}, "ground_state": {"method": "r²SCAN+U+rVV10", "program": "dft", "energy_above_hull_meV_per_atom": 41, "magnetic_order": "ferromagnetic"}, "notes_on_the_results": {"notes": ["An oxide or a halide without a gap is often a false metal, whose couplings can be far from the real crystal's.", "In this calculation it is a metal. The moment on Br2 (0.16 μB) counts as induced, and not as a spin. Induced moments are by Hirshfeld's partitioning.", "All of one atom's couplings add up to: Mn1 +29.1, Mn2 +14.7 meV. The model fades them out between 12 and 24 Å, and each sum is of the faded ones, though the chief couplings are given whole.", "In the model this order is stable against every small turn, so no spiral, canting or other order lies lower.", "The magnons are from linear spin-wave theory without anisotropy. Their stiffness is the geometric mean of three principal values that run from 15 to 130 meV Å². The higher magnons would be broadened by the electrons' spin flips.", "The response is on a k-mesh of 336 points, with a smearing of 0.1 eV.", "A metal's distant couplings converge slowly. In our test on 142 metals of up to 16 atoms, by the force theorem, a k-mesh 1.5 times as fine, with the couplings faded out by 36 Å, changed the mean-field temperature by a median 1%. It changed those stiffnesses and magnon speeds that we would give as values by a median 3%, and one in ten by over 14%, and it reversed the order's stability against small turns in 9 of the metals.", "The remaining notes are on the crystal's structure and ground state.", "The ground state's Fermi level lies about 0.4 eV below a gap of about 2.8 eV, with 1 hole between them for every 12 atoms.", "The crystal comes out as a metal with its U, which suits insulators: a U favours moments, and an order of charges or orbitals that would open a gap can be missed."]}, "run_times": {"this_property": ["r²SCAN single point (12 atoms, 48 k-points, spin-polarised, light settings): 41 s on 4 vCPUs (Intel Xeon).", "r²SCAN single point with exchange couplings (12 atoms, 336 k-points, spin-polarised): 21 min on 8 vCPUs (Intel Xeon).", "UppASD, classical Heisenberg Monte Carlo temperature scan with the model's ground state and spin waves (3 spins and 800 couplings per cell, supercells of some thousands of spins): 3.3 min on 2 vCPUs (AMD EPYC).", "Together these used 2.9 vCPU-hours."]}}